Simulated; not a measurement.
{"material": "amorphous Ta₈₀Y₁₄Zr₆ oxide", "nominal_atomic_percent": {"O": 69.97, "Ta": 24.02, "Y": 4.2, "Zr": 1.8}, "how_its_cells_were_made": "The learned potential PET-MAD-S 1.6 cooled 6 melts of about 100 atoms (starting temperature 4200 to 4400 K) at 92 to 98 K/ps, with its pressure corrected to DFT's, to 45% of their starting temperature, and then to 300 K in a few ps. VASP, in r²SCAN+rVV10 without spin, then relaxed each glass's atoms and volume at 0 K. Springs kept the hot anions from pairing. So fast a quench leaves more disorder than a real glass has, and the composition may really crystallise or unmix.", "cell": "Number 5 of 6. One cell's values scatter about the glass's.", "atoms_in_the_cell": {"O": 70, "Ta": 24, "Y": 4, "Zr": 2}, "structure": {"method": "A learned potential's quench, last relaxed in r²SCAN+rVV10 by our DFT code.", "cubic_cell_side_angstrom": 11.075, "positions_angstrom": {"O": [[5.96, 3.53, 2.38], [4.46, 10.67, 10.69], [0.11, 6.46, 1.45], [7.99, 2.49, 8.75], [1.83, 3.9, 8.56], [5.35, 9.19, 8.49], [7.76, 8.89, 3.13], [3.77, 4.5, 10.55], [4.85, 4.57, 5.06], [3.79, 0.66, 6.05], [3.04, 10.33, 1.42], [0.72, 0.32, 10.97], [0.79, 8.04, 5.43], [2.97, 5.97, 3.83], [1.51, 1.05, 1.96], [2.57, 9.97, 4.64], [6.53, 6.45, 3.76], [11.05, 2.92, 2.38], [2.13, 6.31, 9.88], [0.94, 6.39, 7.32], [5.52, 2.04, 4.8], [0.55, 5.78, 3.97], [1.78, 1.91, 6.76], [7.4, 0.3, 4.25], [6.86, 9.7, 0.91], [4.87, 10.7, 3.58], [7.82, 9.27, 9.41], [3.04, 7.09, 0.98], [9.5, 10.36, 0.86], [0.72, 9.35, 9.65], [10.37, 8.33, 7.94], [2.48, 0.57, 9.33], [11.02, 2.02, 8.65], [1.84, 8.3, 2.89], [10.16, 4.25, 7.98], [4.59, 6.59, 8.75], [9.74, 2.15, 0.05], [9.74, 10.84, 9.12], [8.57, 7.55, 0.41], [8.6, 4.83, 10.22], [6.98, 1.06, 1.86], [5.74, 6.89, 6.25], [5.29, 9.32, 5.9], [3.37, 7.15, 5.86], [9.16, 0.82, 6.81], [8.82, 5.3, 1.95], [4.56, 2.0, 10.45], [2.69, 8.35, 8.08], [10.62, 7.13, 10.09], [6.5, 3.44, 10.61], [10.99, 4.5, 10.66], [1.89, 2.57, 11.06], [6.7, 0.37, 9.47], [6.54, 0.49, 6.96], [8.38, 2.83, 4.04], [9.19, 7.21, 5.37], [8.2, 9.34, 6.81], [0.86, 10.48, 7.16], [2.14, 4.63, 1.59], [4.66, 8.0, 3.09], [10.53, 3.06, 5.51], [5.41, 7.92, 10.91], [0.56, 0.84, 4.64], [9.85, 10.06, 4.96], [3.75, 2.23, 1.58], [5.13, 2.9, 7.82], [5.37, 5.58, 0.85], [1.82, 4.45, 6.06], [2.6, 2.8, 4.08], [9.55, 0.67, 2.79]], "Ta": [[0.52, 3.37, 7.05], [6.07, 2.2, 9.18], [9.49, 3.33, 9.51], [0.66, 0.19, 8.97], [5.95, 9.72, 10.24], [2.92, 0.78, 0.17], [8.06, 10.81, 7.93], [4.82, 6.28, 4.59], [10.69, 1.14, 1.29], [2.01, 2.87, 2.4], [4.14, 6.48, 10.67], [5.04, 3.55, 0.69], [9.62, 5.95, 0.37], [3.46, 9.47, 3.03], [1.77, 4.3, 10.31], [1.65, 6.33, 5.49], [1.03, 7.58, 8.79], [5.48, 0.06, 5.39], [10.18, 8.6, 6.06], [6.76, 2.17, 3.41], [8.01, 10.52, 2.22], [1.83, 0.21, 5.76], [1.75, 6.55, 2.33], [4.46, 7.93, 7.44]], "Y": [[9.91, 4.43, 3.62], [6.69, 7.39, 1.74], [7.25, 8.13, 5.15], [3.77, 2.99, 6.05]], "Zr": [[9.64, 9.0, 10.21], [9.61, 1.07, 4.92]]}}, "density": {"method": "The volume that VASP's r²SCAN+rVV10 gave after the learned potential's quench.", "known_error": "It was 4% from the measured density (root mean square) in 45 oxide glasses and dense films.", "g_per_cm3": 7.33}, "thermal_conductivity": {"method": "Calculated by the harmonic theory of Allen and Feldman, in r²SCAN+rVV10 without spin, by our plane-wave PAW DFT code. That relaxed the cell's atoms again at its volume, to 0.003 eV/Å, and found its force constants by perturbation theory, at 500 eV and Γ. They were interpolated to 4×4×4 wavevectors, with the long-ranged forces of the Born charges. A mode's diffusivity sums its couplings to the others by the heat flux, and we gave that sum's delta function a Gaussian's standard deviation of 1.1 meV, which is four spacings of the lower half of the modes. The modes have Bose–Einstein statistics, and the structure is frozen at every temperature. Anharmonicity, the long free paths of sound waves, any electrons' heat and a film's interfaces are left out.", "known_error": "It usually reads low, and it failed its check on films. For about 55 bulk oxide glasses at room temperature, it gave a median 0.8 of the measured value, and 0.65 to 1.1 for eight in ten. About a quarter of those were measured as diffusivities, which we multiplied by our own heat capacities. For 19 oxide and nitride films the median was 0.8 too, but that range was 0.5 to 1.6, and it predicted the changes between one laboratory's films no better than assuming none. In–Zn and In–Ga–Zn oxides read 0.45 to 0.75, and no oxide of Hf or Zr could be checked. Other temperatures are nearly unchecked, and the cold values can be much lower still, as Si₃N₄'s was at 100 K.", "at_300_k_w_per_m_k": 0.71, "along_x_y_and_z_at_300_k_w_per_m_k": [0.695, 0.662, 0.773], "by_temperature_w_per_m_k": {"100 K": 0.361, "150 K": 0.49, "200 K": 0.586, "250 K": 0.657, "300 K": 0.71, "400 K": 0.779, "500 K": 0.819, "600 K": 0.844}}, "dielectric_response": {"method": "Perturbation theory in r²SCAN+rVV10 by our DFT code, on a shifted 2×2×2 mesh, with the ions' part from the harmonic modes at Γ. One soft mode can dominate that part in a cell.", "known_error": "These weren't themselves checked against measurements. In 356 oxide cells both constants were a median 2% above those of a method in VASP, whose static constant erred by about 25% against measured oxides. That one was 1.6 to 1.8 times too high for five of nine films with much La or Zr, and only 0.4 to 0.6 of the four highest measured constants, those of Nb₂O₅, SrTa₂O₆, LaLuO₃ and a bismuth borate.", "electronic_dielectric_constant": 4.3, "static_dielectric_constant": 19.9, "mean_born_charges_e": {"O": -2.47, "Ta": 6.04, "Y": 4.32, "Zr": 5.31}}, "run_times": ["r²SCAN+rVV10 relaxation, perturbation theory with a field and Allen–Feldman sums in our DFT code (100 atoms): 673 s on 16 vCPUs (AMD EPYC)."]}